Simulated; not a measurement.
{"formula": "Cs2TaI4Br2", "space_group": "C2/m", "property": "electric field gradients and quadrupole couplings", "method": {"name": "r²SCAN+rVV10", "program": "dft", "known_error": "In our tests on 74 crystals, none a known magnet or with a U, 83 quadrupole couplings lay typically 10% from the measured ones, but small ones can be far off, and in four salts with nearly degenerate d orbitals Fe's Mössbauer splittings were mostly 1.6 to 3 times too large."}, "notes": ["The gradients are for atoms at rest. Vzz is the tensor's principal value of largest size. A coupling is the size of eQVzz/h, for the isotope's tabulated quadrupole moment Q (Stone, IAEA, INDC(NDS)-0833, 2021). A site's number counts its element's sites in the structure's order.", "Spin–orbit coupling is left out, which can move the gradients at and beside Ta and I. In our tests it moved some heavy elements' by next to nothing, and Bi's in Bi₂Se₃ by over half.", "The gradients are those of the magnetic state, whose order, uneven filling of the orbitals or slight distortion can give a site a gradient or an asymmetry that the structure's symmetry forbids. Where it makes a site's atoms differ, the largest is given. An NQR line leaves out the hyperfine field of that order, which would split it.", "The remaining notes are on the crystal's structure and ground state.", "Without a U, the gap in r²SCAN+rVV10 of a compound with moments on an open d shell can be several times too narrow.", "The magnetic orders were compared without spin–orbit coupling, which is strong on Ta, and can change which is lowest.", "r²SCAN+rVV10 can choose the wrong magnetic order, or give one to a crystal that really has none."], "values": {"sites": {"Cs": {"Vzz_1e21_V_per_m2": -1.45, "asymmetry": 0.04, "isotope": "133Cs", "quadrupole_coupling_size_MHz": 0.121, "highest_NQR_line_MHz": 0.026}, "Ta": {"Vzz_1e21_V_per_m2": 9.53, "asymmetry": 0.06, "isotope": "181Ta", "quadrupole_coupling_size_MHz": 731, "highest_NQR_line_MHz": 157}, "I1": {"Vzz_1e21_V_per_m2": 30.6, "asymmetry": 0.23, "isotope": "127I", "quadrupole_coupling_size_MHz": 509, "highest_NQR_line_MHz": 151}, "I2": {"Vzz_1e21_V_per_m2": 30.6, "asymmetry": 0.22, "isotope": "127I", "quadrupole_coupling_size_MHz": 509, "highest_NQR_line_MHz": 151}, "Br": {"Vzz_1e21_V_per_m2": 14.8, "asymmetry": 0.01, "Vzz_axis": "towards a neighbouring Ta", "isotope": "79Br", "quadrupole_coupling_size_MHz": 111, "highest_NQR_line_MHz": 55.4}}}, "structure": {"cell": {"a": 10.467, "b": 11.713, "c": 7.821, "beta": 131.76}, "sites": [["Cs", "4g", 0, 0.2649, 0], ["Ta", "2c", 0, 0, 0.5], ["I", "4h", 0, 0.2415, 0.5], ["I", "4i", 0.2198, 0, 0.9832], ["Br", "4i", 0.2558, 0, 0.5315]], "relaxed_in": "r²SCAN+rVV10", "starting_structure": "a calculated one, made by putting other elements into a structure from the Materials Project or the Crystallography Open Database and relaxing it with the learned potential PET-OMat"}, "ground_state": {"method": "r²SCAN+rVV10", "program": "dft", "energy_above_hull_meV_per_atom": 0, "magnetic_order": "antiferromagnetic"}, "notes_on_the_results": {"notes": ["By Löwdin's projections, Br's p orbital along the axis of Vzz holds 1.68 electrons, and the two across it 1.81 each on average. These counts move charge from anions to cations, so they compare only between sites with like neighbours, and to about 0.03 electron. In our tests an imbalance of under 0.2 electron followed the gradient poorly."]}, "run_times": {"this_property": ["r²SCAN+rVV10 single point with electric field gradients (18 atoms, 64 k-points, spin-polarised): 65 s on 16 vCPUs (Intel Xeon).", "r²SCAN+rVV10 single point (18 atoms, 64 k-points, spin-polarised): 64 s on 16 vCPUs (Intel Xeon).", "Together these used 34 vCPU-minutes."]}}